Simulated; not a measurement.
{"formula": "SmCo3B2", "space_group": "P6/mmm", "property": "orbital make-up of the electronic states", "method": {"name": "r²SCAN, with Löwdin's projections of the states", "program": "our DFT code", "known_error": "In our tests on 61 crystals, our DFT code and VASP agreed within 0.05 eV on a centre and 1 point on a share nine times in ten, but another choice of orbitals often changes a share by 10 to 60% of itself, and typically moves a centre by 0.1 eV, or by 0.3 for an early metal's d and 0.7 for a metal's p."}, "notes": ["Our DFT code projects the states on free atoms' orbitals, made orthogonal by Löwdin's method, and our own script averages over energy, so counts and shares are approximate.", "A shell's centre is the mean energy of the middle 80% of its filled states, over all its element's atoms, and its marks are the means around their 10% and 90% points. Its count includes its share of the bonds, so a formally empty shell has one too.", "Energies are from the Fermi level, and states are counted down to −12 eV, or −17 for Sm 5d and B 2p. A shell may have gaps between its marks, so its centre is a mean and needn't be a level. Weight in a distant band can pull a mark far out, and the centre too.", "Densities of states are of both spins, and are converged to about 5%, except beside narrow peaks and in dips. Those at the Fermi level are averaged over about 0.1 eV, so beside a steep edge they take in its tail.", "The rest of the states lies in shells that aren't named, such as most elements' outer s, or in no orbital, as between the atoms. Most metals' empty p shells aren't projected on, so their neighbours' counts and shares take in part of that weight.", "The d shell of Sm is wide enough to take in part of the neighbours' states, so its weight in the filled states and at the Fermi level can be too high.", "The remaining notes are on the crystal's structure and ground state.", "Sm is calculated as trivalent, with its 4f electrons held in the core, so their moment and levels are left out. Its PAW file is pslibrary's, regenerated with an added f projector that was set by agreement with VASP.", "r²SCAN puts the magnetic metals Cr, Fe and Co too low in energy beside many of their compounds, so one that has been made can seem unstable, most of all where that element is among its competing phases.", "r²SCAN can give a metal moments that are too large, or that the real one lacks, and can choose the wrong order."], "structure": {"cell": {"a": 5.088, "c": 2.943}, "sites": [["Sm", "1a", 0, 0, 0], ["Co", "3g", 0.5, 0, 0.5], ["B", "2c", "1/3", "2/3", 0]], "relaxed_in": "r²SCAN", "starting_structure": "a measured one from the Crystallography Open Database"}, "values": {"filled_shells": {"Sm 5d": {"electrons_per_atom": 2.4, "centre_eV": -2.89, "lower_mark_eV": -7.3, "upper_mark_eV": -0.7}, "Co 3d": {"electrons_per_atom": 7.8, "centre_eV": -2.1, "lower_mark_eV": -4.3, "upper_mark_eV": -0.7}, "B 2p": {"electrons_per_atom": 2.6, "centre_eV": -3.78, "lower_mark_eV": -6.3, "upper_mark_eV": -1.3}}, "states_at_the_fermi_level_per_eV_per_atom": 0.34, "mean_states_per_eV_per_atom_in_ranges_from_the_fermi_level": {"−1.5 to 0 eV": 1.2, "−0.3 to 0 eV": 0.4, "0 to 0.3 eV": 0.21, "0 to 1.5 eV": 0.51}, "shares_at_the_fermi_level_percent": {"Co 3d": 59, "B 2p": 21, "Sm 5d": 11, "the rest": 10}, "states_at_the_fermi_level_per_eV_per_atom_of_its_element": {"Sm 5d": 0.22, "Co 3d": 0.4, "B 2p": 0.21}}, "ground_state": {"method": "r²SCAN", "program": "our DFT code", "energy_above_hull_meV_per_atom": 55, "magnetic_order_without_4f_moments": "antiferromagnetic"}, "notes_on_the_results": {"notes": ["Within 1.5 eV of the Fermi level the density of states, per eV and atom and averaged over about 0.1 eV, is highest (2.02) at −1.40 eV. It stays above half of that from −1.88 to −0.68 eV, which reaches beyond those 1.5 eV. Within 1.5 eV of the Fermi level it is lowest (0.15) at +0.30 eV."]}, "run_times": {"this_property": ["Our DFT code, r²SCAN single point with density of states (12 atoms, 336 k-points, 2,288-point k-mesh for the density of states, spin-polarised): 70 s on 16 vCPUs (AMD EPYC)."]}}